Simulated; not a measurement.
{"formula": "Ti2IrAu", "space_group": "P4/mmm", "property": "plasma frequency and Fermi velocity", "method": {"name": "r²SCAN", "program": "The DFT code and BoltzTraP2 26.3.1", "known_error": "In our tests on 28 metals, its plasma frequencies missed the measured ones by 13% in the median and were mostly too high, most of all in the magnets Fe and FeSn, at 1.7 and 2.6 times the measured."}, "notes": ["BoltzTraP2 interpolated the bands from 2640 irreducible k-points. The sums over the Fermi surface are at 300 K, without spin–orbit coupling. The plasma frequency is Drude's, unscreened. All electrons are taken to have one mean free path λ, which isn't calculated. Correlations that make electrons heavier are left out.", "These are the figures of the magnetic order that is given, and can change much with that order.", "The remaining notes are on the crystal's structure and ground state.", "r²SCAN can give a metal moments that are too large, or that the real one lacks, and can choose the wrong order."], "structure": {"cell": {"a": 2.911, "c": 7.5}, "sites": [["Ti", "2g", 0, 0, 0.2309], ["Ir", "1c", 0.5, 0.5, 0], ["Au", "1d", 0.5, 0.5, 0.5]], "relaxed_in": "r²SCAN", "starting_structure": "a calculated one from the Alexandria database"}, "values": {"plasma_frequency_eV": 4.42, "rms_fermi_velocity_1e5_m_per_s": 3.7, "resistivity_times_mean_free_path_1e-16_ohm_m2": 10.2, "lowest_plasma_frequency_eV": 2.97, "highest_plasma_frequency_eV": 4.99, "resistivity_times_mean_free_path_along_best_axis_1e-16_ohm_m2": 7.94, "resistivity_times_mean_free_path_along_worst_axis_1e-16_ohm_m2": 24.1}, "ground_state": {"method": "r²SCAN", "program": "dft", "energy_above_hull_meV_per_atom": 32, "magnetic_order": "antiferromagnetic"}, "notes_on_the_results": {"notes": ["The plasma frequency is 4.99 eV in the ab plane and 2.97 along c, with a root mean square of 4.42. On their own k-mesh, these sums have 0.87 states per eV and atom at the Fermi level.", "The resistivity times λ is 7.94 × 10⁻¹⁶ Ω m² in the ab plane and 24.1 along c, with a harmonic mean of 10.2."]}, "run_times": {"this_property": ["r²SCAN single point with band energies, 13 runs (8 atoms, 1,536 k-points, spin-polarised): from 26 s (bands at 77 k-points) to 37 s (bands at 660 k-points) on 16 vCPUs (AMD EPYC), summing to 7.0 min.", "BoltzTraP2, band interpolation and Boltzmann transport, 5 runs (8 atoms, 16 bands): from 11 s (77 irreducible k-points) to 1.7 min (2,640 irreducible k-points) on 4 vCPUs (AMD EPYC), summing to 2.8 min.", "Together these used 2.0 vCPU-hours."]}}